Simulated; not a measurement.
{"formula": "YScCr2O8", "space_group": "F222", "property": "Bader charges", "method": {"name": "r²SCAN+U (U = 1 eV on Cr), with Bader's analysis of the density", "program": "our DFT code", "known_error": "In our tests on over 100 crystals, our DFT code's and VASP's mean charges of an element differed by 0.01 e in the median, and by about 0.3 e at most, in perchlorates, where our DFT code's match a calculation with all the electrons."}, "notes": ["A Bader charge is not an oxidation state: in a salt it's usually smaller, and in an alloy it also counts how the atoms share the space.", "Our own script averages the atoms' charges, and gives any maximum of the density on a bond between two like atoms of a non-metal or metalloid to those atoms.", "The remaining notes are on the crystal's structure and ground state.", "r²SCAN+U can choose the wrong magnetic order, or give one to a crystal that really has none.", "With a U, an order of the d orbitals can distort a crystal far more than it really does."], "values": {"mean_charges_e": {"Y": 2.3, "Sc": 2.18, "Cr": 2.11, "O": -1.09}, "mean_basin_volumes_Å3": {"Y": 11.6, "Sc": 8.7, "Cr": 7.5, "O": 14.2}}, "structure": {"cell": {"a": 6.14, "b": 9.797, "c": 9.885}, "sites": [["Y", "4a", 0, 0, 0], ["Sc", "4d", 0.25, 0.25, 0.75], ["Cr", "4b", 0, 0, 0.5], ["Cr", "4c", 0.25, 0.25, 0.25], ["O", "16k", 0.0681, 0.1561, 0.1625], ["O", "16k", 0.1722, 0.0942, 0.5969]], "relaxed_in": "r²SCAN+U (U = 1 eV on Cr)", "starting_structure": "a calculated one from the Alexandria database"}, "ground_state": {"method": "r²SCAN+U", "program": "our DFT code", "energy_above_hull_meV_per_atom": 64, "magnetic_order": "ferromagnetic"}, "notes_on_the_results": {"notes": ["The remaining notes are on the crystal's structure and ground state.", "The crystal's structure is within 0.1 Å of space group I-4m2.", "The crystal's relaxation began in space group I-4m2 with 12 atoms in the primitive cell, and didn't keep that symmetry.", "In our tests on oxides of tetravalent or pentavalent Cr, so narrow a gap in r²SCAN with a U was typically a quarter of HSE06's. So it may be several times too narrow, though the only one that we could set against measurement was too wide."]}, "run_times": {"this_property": ["Our DFT code, r²SCAN+U single point with Bader charges (12 atoms, 256 k-points, spin-polarised): 77 s on 4 vCPUs (AMD EPYC)."]}}